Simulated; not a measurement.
{"title": "SiH₂Cl₂(g) → SiH₂Cl* + Cl*, at two bonded surface atoms (bare In and bare N) on InN(10-10)", "sort": "dissociative adsorption", "process": "epitaxy on InN from the vapour, or its doping, pretreatment or contamination", "equation": "SiH₂Cl₂(g) → SiH₂Cl* + Cl*", "surface": "InN(10-10): the unreconstructed m-plane. It is clean. The site is two bonded surface atoms (In and N), which are bare. In the equation, * marks a group on the surface.", "molecules": ["dichlorosilane"], "series": [{"series": "dissociative adsorption, as the reaction changes (crystal: InN; face: (10-10); cover of the other sites: none; at two bonded surface atoms (bare In and bare N))", "what_changes": "the reaction", "here": "SiH₂Cl₂(g) → SiH₂Cl* + Cl*"}, {"series": "dissociative adsorption, as the crystal changes (reaction: SiH₂Cl₂(g) → SiH₂Cl* + Cl*; face: (10-10); cover of the other sites: none; site: two bonded surface atoms)", "what_changes": "the crystal", "here": "InN, at two bonded surface atoms (bare In and bare N)"}, {"series": "dissociative adsorption, as the face changes (reaction: SiH₂Cl₂(g) → SiH₂Cl* + Cl*; crystal: InN; cover of the other sites: none)", "what_changes": "the face", "here": "(10-10), at two bonded surface atoms (bare In and bare N)"}], "method": {"slab": "The slab has 6 atomic layers, and was built at the bulk's r²SCAN+rVV10 lattice constants. Its lowest two layers are held, as is the underside's ending of H. The top's reconstruction and cover were chosen, and weren't tested against others. For this record DFT relaxed all but the 48 held atoms of the slab's 112 (In₄₈N₄₈H₁₆), in a periodic cell of 14.15 by 11.41 Å at 90° (1.61 nm²) that is 27.5 Å high.", "dft": "Plane-wave PAW DFT in our DFT code, with a cutoff of 510 eV (around which the plane waves fade out), a 2×2 mesh of k-points shifted from Γ by 0.5 and 0.5 of a step, Gaussian smearing of 0.02 eV and a dipole correction. Each gas is one molecule in a box, at the same cutoff. Structures were converged on r²SCAN+rVV10's own forces, to 0.03 eV/Å unless a doubt says otherwise, by our optimiser, in which a learned potential only chooses the next point. Each energy is then a single point with a search for lower electronic states, magnetic ones included. The values in HSE06-D3(BJ), rev-vdW-DF2 and RPBE are such single points on r²SCAN+rVV10's structures, and not those methods' own minima or saddles. RPBE has no dispersion term, so can put a state that dispersion binds, as it does a large adsorbed molecule, far too high.", "search": "Paths were searched with the potential PET-MAD (PET-MAD-S 1.6, learned from r²SCAN without spin), with D3(BJ) added. From 2 choices of reacting atoms it relaxed 80 poses with the bonds half made, tried to climb from 16 of them to saddles, and drove the bonds from 10 other starts, and found 5 paths, repeats included. The choices were of these sorts: SiH₂Cl goes to the In atom and Cl to the N atom; SiH₂Cl goes to the N atom and Cl to the In atom. One of the lowest paths was then tried in DFT. A lower path, or another reaction altogether, may exist. Any barrier between the gas and the path's start wasn't searched for in DFT.", "zero_point_terms": "They are harmonic, from the vibrations of 11 atoms at and around the reacting bonds, with all the others held. Each is for r²SCAN+rVV10's own states, and needn't suit a method whose value is between others."}, "known_errors": ["This sort of step missed our check against measurements. Against 3 measured activation energies of hydrides' and HCl's sticking on Si(001) and Ge(001), with zero-point terms added and the lowest of our mechanisms for each, r²SCAN+rVV10 was off by 0.33 eV on average (98% of their mean size), and too low in each. On the same structures the error was 0.26 eV (77%) in HSE06-D3(BJ), 0.21 eV (62%) in rev-vdW-DF2, 0.19 eV (57%) in RPBE. An apparent activation energy of sticking is only a rough measure of the saddle's energy from the gas.", "In 94 random steps of this kind, a second search with two to four times the tries found a path more than 0.1 eV lower, or one with no barrier, in 6, where barriers averaged 1.0 eV. Six slower ones hadn't ended, and neither search can find a mechanism that wasn't among its routes.", "On our structures, mostly of non-metals, VASP's single points repeated 133 of r²SCAN+rVV10's barriers to 0.008 eV on average (1% of their mean size), and 159 reaction energies to 0.012 eV (1%). A finer k-mesh moved such values by under 0.01 eV on average (under 1%), and by 0.17 eV at most.", "Energies are electronic ones, extrapolated to no smearing, with no zero-point, thermal or entropy terms and no spin–orbit coupling. They hold for this slab and coverage, and the slab's size wasn't varied for this case."], "doubts": ["Some of these results are doubtful; see the notes after them."], "reacting_bonds": {"site_and_mechanism": "SiH₂Cl goes to the N atom and Cl to the In atom", "bonds_to_form": ["Si113–N6", "Cl114–In2"], "bonds_to_break": ["Si113–Cl114"]}, "outcome": "No barrier was found along this path. DFT followed it downhill to the reacted state. It starts 0.30 eV below the reactants apart, with the gas's nearest atom 3.6 Å from one of the surface's.", "values": [{"quantity": "barrier from the path's start to its end", "definition": "No saddle was found, in r²SCAN+rVV10. The other methods didn't test that.", "eV": {"r²SCAN+rVV10": 0.0}}, {"quantity": "reaction energy", "definition": "The energy of the path's end less that of the reactants apart. It's negative where the step releases energy. The product is the minimum in which this path ends, and may not be the lowest.", "eV": {"r²SCAN+rVV10": -3.28, "HSE06-D3(BJ)": -3.46, "rev-vdW-DF2": -2.88, "RPBE": -2.01}, "agreement": "The slab's 3 methods with dispersion agree on the sign, and span 0.58 eV, or 18% of r²SCAN+rVV10's value. RPBE, without dispersion, has the same sign as r²SCAN+rVV10.", "zero_point_term_to_add_eV": {"r²SCAN+rVV10": 0.03}}, {"quantity": "reaction energy to the lowest product found", "definition": "The same equation's energy, to the lowest product of a separate search over sites and conformers, which a learned potential proposed and DFT relaxed. No path to that product was calculated. This case's series take this value. Its route or site, before it relaxed: SiH₂Cl goes to the N atom and Cl to the In atom. In it In2 is bonded to N23, N22, N6 and Cl114; N6 is bonded to Si113, In26, In27 and In2; Si113 is bonded to H117, H116, N6 and Cl115; Cl114 is bonded to In2. It's also held by In10–Cl115.", "eV": {"r²SCAN+rVV10": -3.54, "HSE06-D3(BJ)": -3.79, "rev-vdW-DF2": -3.1, "RPBE": -2.23}, "agreement": "The slab's 3 methods with dispersion agree on the sign, and span 0.69 eV, or 19% of r²SCAN+rVV10's value. RPBE, without dispersion, has the same sign as r²SCAN+rVV10."}], "states": {"about": "All of these are r²SCAN+rVV10's, unless a key names another method. An atom's number is its place in the cell, and a bonded neighbour is any atom within about 1.3 times the sum of the covalent radii, which at a saddle can be a mere contact. Energies count from the surface before the step, with any arriving gas far away. Stiff vibrations are the harmonic ones above 1300 cm⁻¹, of the atoms around the reacting bonds alone. A slab's gap and edges are those of the whole thin slab at its k-points, surface states and underside included, so they aren't the material's own. Those points omit Γ, so they can overstate even the slab's gap, and serve only to compare states. Where a molecule has no bound empty level, its LUMO is a state of its box. The dipole is the whole cell's, and is positive where its positive end is on top.", "in_order": [{"state": "the surface before the step", "is": "a minimum", "bonded_neighbours_Å": {"In2": "N6 2.04, N23 2.12, N22 2.12", "N6": "In2 2.04, In27 2.11, In26 2.11"}, "bader_charges_e": {"In2": 1.42, "N6": -1.45}, "gap_eV": {"r²SCAN+rVV10": 1.18, "HSE06-D3(BJ)": 1.79}, "band_edges_from_the_vacuum_eV": {"r²SCAN+rVV10": {"highest_filled": -5.41, "lowest_empty": -4.24}, "HSE06-D3(BJ)": {"highest_filled": -5.73, "lowest_empty": -3.94}}, "dipole_e_Å": 0.52}, {"state": "the arriving gas", "is": "a molecule of SiH₂Cl₂", "lengths_Å": {"Si113–Cl114": 2.04}, "stiff_vibrations_per_cm": [2268, 2280], "bonded_neighbours_Å": {"Si113": "H116 1.47, H117 1.47, Cl114 2.04, Cl115 2.04", "Cl114": "Si113 2.04"}, "bader_charges_e": {"Si113": 2.91, "Cl114": -0.78}, "homo_lumo_gap_eV": {"r²SCAN+rVV10": 7.38, "HSE06-D3(BJ)": 8.03}}, {"state": "the path's start", "is": "no minimum, but the point from which DFT's free relaxation began, as the potential's search placed it", "energy_eV": -0.3, "lengths_Å": {"Si113–N6": 3.9, "Cl114–In2": 3.74, "Si113–Cl114": 2.05}}, {"state": "the path's end", "is": "a minimum", "energy_eV": -3.28, "lengths_Å": {"Si113–N6": 1.71, "Cl114–In2": 2.51, "Si113–Cl114": 3.55}, "stiff_vibrations_per_cm": [1898, 2266], "bonded_neighbours_Å": {"In2": "N22 2.12, N23 2.13, N6 2.19, Cl114 2.51", "N6": "Si113 1.71, In2 2.19, In27 2.21, In26 2.23", "Si113": "H117 1.47, H116 1.53, N6 1.71, Cl115 2.05", "Cl114": "In2 2.51, In1 2.80"}, "bader_charges_e": {"In2": 1.6, "N6": -1.9, "Si113": 2.93, "Cl114": -0.63, "sum over the atoms from the gas": 0.14}, "gap_eV": {"r²SCAN+rVV10": 1.18, "HSE06-D3(BJ)": 1.81}, "dipole_e_Å": 0.27, "other_bonds_since_the_reactants": "In1–Cl114 formed"}]}, "structures": {"about": "Positions in Å of the reacting groups and the atoms that hold them, with the vacuum along +z. The slab is periodic in its plane, so two bonded atoms may be printed a cell apart. The minima and saddles are r²SCAN+rVV10's.", "the path's start": "In1 1.77 3.01 14.56; In2 5.31 3.02 14.60; N6 5.30 5.05 14.87; N22 3.55 2.13 13.80; N23 7.06 2.13 13.80; In26 3.54 5.67 13.89; In27 7.07 5.67 13.89; Si113 5.13 5.40 18.75; Cl114 5.39 3.41 18.32; Cl115 5.16 5.64 20.78; H116 6.25 6.17 18.18; H117 3.81 5.82 18.26", "the path's end": "In1 1.87 2.94 14.73; In2 5.21 2.81 14.78; N6 5.29 5.00 14.86; N22 3.54 2.13 13.66; N23 7.02 2.16 13.87; In26 3.45 5.65 13.77; In27 7.12 5.67 13.81; Si113 5.19 5.69 16.41; Cl114 3.73 2.47 16.78; Cl115 6.59 4.95 17.71; H116 5.52 7.18 16.31; H117 3.86 5.64 17.06"}, "notes_on_the_results": {"doubts": ["Off the path, the search met a minimum at -2.77 eV in r²SCAN+rVV10, in which bonds have already changed (Si113–Cl114 parted). So there may be an easier way, and no value counts from it."]}, "run_times": ["relaxations with the learned potential PET-MAD and D3(BJ) (112 atoms): 45 s on 8 vCPUs (AMD EPYC).", "search for the step's paths with the learned potential PET-MAD and D3(BJ) (117 atoms): 3,267 s on 16 vCPUs (AMD EPYC).", "r²SCAN+rVV10 relaxation in our DFT code, with the learned potential PET-MAD choosing the steps, 4 runs (112 to 117 atoms): 85 to 178 s each on 16 vCPUs (AMD EPYC, Intel Xeon).", "r²SCAN+rVV10 single point in our DFT code, with a search for lower electronic states, 6 runs (112 to 117 atoms): 135 to 436 s each on 16 vCPUs (AMD EPYC, AMD EPYC 9755, Intel Xeon).", "r²SCAN+rVV10 relaxation of a molecule in our DFT code, with the learned potential PET-MAD choosing the steps (5 atoms): 17 s on 8 vCPUs (AMD EPYC).", "r²SCAN+rVV10 single point of a molecule in our DFT code, with a search for lower electronic states (5 atoms): 21 s on 8 vCPUs (AMD EPYC).", "r²SCAN+rVV10 search for saddles and their ends in our DFT code, with the learned potential PET-MAD choosing the steps (117 atoms): 759 s on 16 vCPUs (Intel Xeon).", "search for the lowest product with the learned potential PET-MAD and D3(BJ) (117 atoms): 299 s on 16 vCPUs (Intel Xeon).", "rev-vdW-DF2 single point in our DFT code, with a search for lower electronic states, 2 runs (112 to 117 atoms): 104 to 129 s each on 16 vCPUs (AMD EPYC).", "RPBE single point in our DFT code, with a search for lower electronic states, 2 runs (112 to 117 atoms): 97 to 182 s each on 16 vCPUs (AMD EPYC).", "HSE06-D3(BJ) single point in our DFT code, with a search for lower electronic states, 2 runs (112 to 117 atoms): 27 to 30 s each on one H100.", "rev-vdW-DF2 single point of a molecule in our DFT code, with a search for lower electronic states (5 atoms): 11 s on 8 vCPUs (AMD EPYC).", "RPBE single point of a molecule in our DFT code, with a search for lower electronic states (5 atoms): 7 s on 8 vCPUs (AMD EPYC).", "HSE06-D3(BJ) single point of a molecule in our DFT code, with a search for lower electronic states (5 atoms): 16 s on 8 vCPUs (AMD EPYC).", "rev-vdW-DF2 single points on 2 structures in our DFT code, with a search for lower electronic states (117 atoms): 351 s on 16 vCPUs (AMD EPYC).", "RPBE single points on 2 structures in our DFT code, with a search for lower electronic states (117 atoms): 322 s on 16 vCPUs (AMD EPYC).", "HSE06-D3(BJ) single points on 2 structures in our DFT code, with a search for lower electronic states (117 atoms): 56 s on one H100.", "r²SCAN+rVV10 force constants by finite differences in our DFT code, 3 runs (112 to 117 atoms): 878 to 2,943 s each on 16 vCPUs (AMD EPYC, Intel Xeon).", "r²SCAN+rVV10 force constants by finite differences in our DFT code (5 atoms): 58 s on 8 vCPUs (AMD EPYC)."]}